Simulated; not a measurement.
{"formula": "Ni2Pt6Al", "space_group": "C2/m", "property": "electric field gradients and quadrupole couplings", "method": {"name": "r²SCAN", "program": "our DFT code", "known_error": "These runs use our DFT code's usual PAW data, as the ground state did."}, "notes": ["The gradients are for atoms at rest. Vzz is the tensor's principal value of largest size. A coupling is the size of eQVzz/h, for the isotope's tabulated quadrupole moment Q (Stone, IAEA, INDC(NDS)-0833, 2021). A site's number counts its element's sites in the structure's order.", "Spin–orbit coupling is left out, which can move the gradients at and beside Pt. In our tests it moved some heavy elements' by next to nothing, and Bi's in Bi₂Se₃ by over half.", "The gradients are those of the magnetic state, whose order, uneven filling of the orbitals or slight distortion can give a site a gradient or an asymmetry that the structure's symmetry forbids. Where it makes a site's atoms differ, the largest is given. An NQR line leaves out the hyperfine field of that order, which would split it.", "The remaining notes are on the crystal's structure and ground state.", "r²SCAN can give a metal moments that are too large, or that the real one lacks, and can choose the wrong order."], "caution": "Some of these results are doubtful; see the notes after them.", "structure": {"cell": {"a": 8.441, "b": 3.891, "c": 8.059, "beta": 105.44}, "sites": [["Ni", "4i", 0.3252, 0, 0.7702], ["Pt", "4i", 0.0052, 0, 0.3158], ["Pt", "4i", 0.3361, 0, 0.4461], ["Pt", "4i", 0.3389, 0, 0.0999], ["Al", "2a", 0, 0, 0]], "relaxed_in": "r²SCAN", "starting_structure": "a calculated one from the Alexandria database"}, "values": {"sites": {"Ni": {"Vzz_1e21_V_per_m2": 2.35, "asymmetry": 0.7, "isotope": "61Ni", "quadrupole_coupling_size_MHz": 9.21, "highest_NQR_line_MHz": 4.97}, "Pt1": {"Vzz_1e21_V_per_m2": 6.28, "asymmetry": 0.19, "Vzz_axis": "at 12° to its shortest bond (to Al)"}, "Pt2": {"Vzz_1e21_V_per_m2": -1.85, "asymmetry": 0.06, "Vzz_axis": "at 44° to its shortest bond (to Ni)"}, "Pt3": {"Vzz_1e21_V_per_m2": 12.6, "asymmetry": 0.19, "Vzz_axis": "at 48° to its shortest bond (to Al)"}, "Al": {"Vzz_1e21_V_per_m2": -1.85, "asymmetry": 0.51, "isotope": "27Al", "quadrupole_coupling_size_MHz": 6.56, "highest_NQR_line_MHz": 1.88}}}, "ground_state": {"method": "r²SCAN", "program": "our DFT code", "energy_above_hull_meV_per_atom": 30, "magnetic_order": "ferromagnetic"}, "notes_on_the_results": {"notes": ["By Löwdin's projections in our DFT code, Pt1's d orbitals hold 9.01 electrons, and dxy + dx²−y² − (dxz + dyz)/2 − dz² is −0.03, with z along the axis of Vzz; Pt2's d orbitals hold 9.01 electrons, and dxy + dx²−y² − (dxz + dyz)/2 − dz² is +0.03, with z along the axis of Vzz; Pt3's d orbitals hold 9.03 electrons, and dxy + dx²−y² − (dxz + dyz)/2 − dz² is −0.11, with z along the axis of Vzz. These counts move charge from anions to cations, so they compare only between sites with like neighbours, and to about 0.03 electron. A positive imbalance makes Vzz more positive, but uneven p orbitals, which aren't counted, often outweigh it.", "The gradient at Pt1, Pt2 and Pt3 is what is left of large parts that cancel.", "The gradient at Ni is less sure than the known error says. In our repeats of gradients over 0.3 × 10²¹ V/m² that passed our other checks, our DFT code's and VASP's sizes differed by over a quarter at 17 of 48 sites of Ni, against 4% of the sites of most other elements.", "At Ni and Al, a coarser mesh of k-points may change the gradient by up to a quarter, or by 0.04 × 10²¹ V/m² where it is small.", "We haven't compared a gradient at Pt1, Pt2 and Pt3 with measurement, so the known error doesn't cover it.", "The remaining notes are on the crystal's structure and ground state.", "Another structure of this formula, one from Alexandria in space group P4_2/mnm, lies 19 meV per atom below the crystal."]}, "run_times": {"this_property": ["Our DFT code, r²SCAN single point with electric field gradients (9 atoms, 3,456 k-points, spin-polarised): 9.4 min on 16 vCPUs (Intel Xeon).", "Our DFT code, r²SCAN single point with electric field gradients on a coarser k-mesh as a check (9 atoms, 1,536 k-points, spin-polarised): 2.6 min on 16 vCPUs (Intel Xeon).", "Our DFT code, r²SCAN single point (9 atoms, 784 k-points, spin-polarised): 72 s on 16 vCPUs (AMD EPYC).", "Together these used 3.5 vCPU-hours."]}}